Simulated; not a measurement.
{"formula": "Rb3K2BaBr6", "space_group": "C2/m", "property": "plasma frequency and Fermi velocity", "method": {"name": "r²SCAN+rVV10", "program": "The DFT code and BoltzTraP2 26.3.1", "known_error": "In our tests on 28 metals, its plasma frequencies missed the measured ones by 13% in the median and were mostly too high, most of all in the magnets Fe and FeSn, at 1.7 and 2.6 times the measured."}, "notes": ["BoltzTraP2 interpolated the bands from 348 irreducible k-points. The sums over the Fermi surface are at 300 K, without spin–orbit coupling. The plasma frequency is Drude's, unscreened. All electrons are taken to have one mean free path λ, which isn't calculated. Correlations that make electrons heavier are left out."], "structure": {"cell": {"a": 20.886, "b": 4.618, "c": 9.847, "beta": 104.1}, "sites": [["Rb", "2a", 0, 0, 0], ["Rb", "4i", 0.332, 0, 0.6701], ["K", "4i", 0.3319, 0, 0.1615], ["Ba", "2c", 0, 0, 0.5], ["Br", "4i", 0.1613, 0, 0.5896], ["Br", "4i", 0.1694, 0, 0.0759], ["Br", "4i", 0.4972, 0, 0.2539]], "relaxed_in": "r²SCAN+rVV10", "starting_structure": "a calculated one from the Alexandria database"}, "values": {"plasma_frequency_eV": 1.82, "rms_fermi_velocity_1e5_m_per_s": 4.04, "resistivity_times_mean_free_path_1e-16_ohm_m2": 66.0, "lowest_plasma_frequency_eV": 1.32, "highest_plasma_frequency_eV": 2.38, "resistivity_times_mean_free_path_along_best_axis_1e-16_ohm_m2": 39.6, "resistivity_times_mean_free_path_along_worst_axis_1e-16_ohm_m2": 121}, "ground_state": {"method": "r²SCAN+rVV10", "program": "dft", "energy_above_hull_meV_per_atom": 57, "magnetic_order": "none"}, "notes_on_the_results": {"notes": ["The plasma frequency is 2.38 eV along b, 1.61 at 2° from c and 1.32 at 2° from the normal to the bc plane, with a root mean square of 1.82. On their own k-mesh, these sums have 0.30 states per eV and atom at the Fermi level.", "The resistivity times λ is 39.6 × 10⁻¹⁶ Ω m² along b, 83.7 at 2° from c and 121 at 2° from the normal to the bc plane, with a harmonic mean of 66.0.", "The remaining notes are on the crystal's structure and ground state.", "The ground state's Fermi level lies about 0.7 eV above a gap of about 4.7 eV, with 1 electron between them for every 12 atoms."]}, "run_times": {"this_property": ["r²SCAN+rVV10 single point with band energies, 5 runs (12 atoms, 108 k-points): from 13 s (bands at 50 k-points) to 34 s (bands at 320 k-points) on 16 vCPUs (Intel Xeon), summing to 1.9 min.", "BoltzTraP2, band interpolation and Boltzmann transport, 3 runs (12 atoms, 3 bands): from 2 s (348 irreducible k-points) to 4 s (144 irreducible k-points) on 4 vCPUs (Intel Xeon), summing to 9 s.", "Together these used 32 vCPU-minutes."]}}